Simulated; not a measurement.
{"formula": "CaCoIr", "space_group": "Imma", "property": "altermagnetism and spin splitting", "method": {"name": "r²SCAN", "program": "The DFT code and BoltzTraP2 26.3.1", "known_error": "Its classing of a given order agreed with a second analysis for all 137 antiferromagnets in our tests, and r²SCAN overstated the largest splitting by 40% in the one metal that we set against photoemission (Yang et al., arXiv:2405.12575)."}, "notes": ["The remaining notes are on the crystal's structure and ground state.", "r²SCAN puts the magnetic metals Cr, Fe and Co too low in energy beside many of their compounds, so one that has been made can seem unstable, most of all where that element is among its competing phases.", "r²SCAN can give a metal moments that are too large, or that the real one lacks, and can choose the wrong order."], "values": {"is_altermagnet": true, "largest_spin_moment_within_a_sphere_μB": 1.77, "wave_type": "d", "mean_splitting_in_the_top_1_eV_of_filled_states_eV": 0.22, "mean_splitting_in_the_bottom_1_eV_of_empty_states_eV": 0.22, "largest_splitting_in_those_filled_states_eV": 1.229, "largest_spin_polarisation_of_a_current_percent": 80, "is_clearly_below_other_sorts_of_order": null, "best_other_order_less_best_altermagnet_meV_per_magnetic_atom": 9.3}, "structure": {"cell": {"a": 5.301, "b": 5.379, "c": 7.114}, "sites": [["Ca", "4e", 0, 0.25, 0.627], ["Co", "4c", 0.25, 0.25, 0.25], ["Ir", "4a", 0, 0, 0]], "relaxed_in": "r²SCAN", "starting_structure": "a calculated one from the Alexandria database"}, "ground_state": {"method": "r²SCAN", "program": "dft", "energy_above_hull_meV_per_atom": 37, "magnetic_order": "antiferromagnetic"}, "notes_on_the_results": {"notes": ["In the calculated order, spins are opposed in all of the Co–Co pairs at 2.65 Å. The real crystal's pattern can be another.", "It is an altermagnet, of d-wave type. No translation or inversion takes one spin's atoms to the other's, but a twofold rotation does. So the two spins' bands are split, with a sign that changes across two surfaces through Γ. Of the orders that were searched, the best that isn't an altermagnet lies 9.3 meV per Co higher. An order that alternates from cell to cell is no altermagnet. For each of the 4 distinct ways to double the cell, the one that is most like this order was also run, with no atom moved from this order's own relaxed structure. The lowest of those, which alternates across the (011) planes, lies 39 meV per Co higher. The energy that is given for the best other order counts the lowest of the doubled cells too.", "The splittings leave out spin–orbit coupling, and are between each band and the same band of the other spin at its k-point. A mean splitting is over a mesh of 1,009 k-points that is skewed to keep off the planes where symmetry allows no splitting. The largest splitting found in the top 1 eV of the filled states is 1.23 eV, between −0.28 and +0.95 eV from the Fermi level, at the zone-boundary point k = (0.5, 0, 0.5). Bands are paired in order of energy, which understates a splitting where they cross. By BoltzTraP2, at 300 K and with one relaxation time for both spins, a current is polarised by up to 80%, one way along [1 0 1] and the other way along [1 0 −1]. Here k is in the reciprocal axes of the conventional cell."]}, "run_times": {"this_property": ["r²SCAN single point with band energies (6 atoms, 1,008 k-points, bands at 504 k-points, spin-polarised): 27 s on 16 vCPUs (AMD EPYC).", "BoltzTraP2, band interpolation and Boltzmann transport for one spin (6 atoms, 7 bands, 518 irreducible k-points): 6 s on 16 vCPUs (Intel Xeon).", "r²SCAN single point, 5 runs (spin-polarised): from 8 s (6 atoms, 8×8×8 k-mesh) to 40 s (12 atoms, 256 k-points) on 16 vCPUs, summing to 2.1 min.", "Together these used 43 vCPU-minutes."]}}